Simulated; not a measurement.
{"material": "amorphous Ge₁₉Se₈₁", "family": "selector and phase-change alloys", "design": {"base": "Se", "second": "Ge", "second_percent": 19, "third": null, "third_percent": 0, "fourth": null, "fourth_percent": 0}, "nominal_atomic_percent": {"Ge": 19.0, "Se": 81.0}, "method": "One cell of this glass, which learned potentials quenched from the melt and DFT then relaxed. One cell's values scatter about the glass's. The melts were cooled under a load, which was chosen to bring six trial glasses near their measured densities. So fast a quench leaves more disorder than a real glass has, and the composition may really crystallise or unmix. VASP then calculated the cells in r²SCAN+rVV10 at one k-point, without spin. A cell counts as relaxed if no force is over 0.15 eV/Å. A learned potential proposes how the ions follow a strain or a field, and directions in which it slides are pinned. That can leave one cell's modulus a fifth too high. The moduli are Voigt's averages, an upper bound. Neighbours are counted within 0.4 Å of the sum of their covalent radii but not across four-membered rings, and their means are over the atoms. The mean bond length averages each kind of bond's median. The formation energy is from the elements' crystals and molecules, whose runs had their own cutoff and k-meshes, with no correction. The electrons' responses are plain r²SCAN's. The spectrum is of independent electrons on a finer mesh, with the empty bands raised by HSE06's shift. Tauc's line is fitted where α is 100,000 to 400,000 per cm. The index is at 1550 nm, from that spectrum alone. The index leaves out the defects' absorption, below the Tauc gap or under 0.25 eV in r²SCAN. A nearly gapless cell's index can be a fifth from the others'.", "check_against_measurements": {"summary": "Against measurements on chalcogenide films and glasses, this method's mean error, and its root-mean-square error in a change, were: density 3% low and 4% (32 cases, and 1 with no value); Young's modulus 14% low and 20% (32 cases); index 7% high and 11% (18 cases); dielectric constant κ 4% high and 24% (8 cases, and 2 with no value); Tauc gap 22% low and 29% (27 cases). Over amorphous materials of all sorts, they were 1% high and 2% for 50 bond lengths, and 1% high and 13% for 53 coordination numbers. Between like materials the Tauc gap did no better than predicting no change. There were too few cases to judge dielectric constant κ. No formation energy or thermal conductivity was compared.", "properties": {"density": {"bar": "met", "least_change_taken_as_resolved": "10%"}, "Young's modulus": {"bar": "missed, with an error in a change of 20%, against a bar of 13% and 44% for predicting no change", "least_change_taken_as_resolved": "22%"}, "refractive index": {"bar": "missed, with an error in a change of 11%, against a bar of 3.5% and 22% for predicting no change", "least_change_taken_as_resolved": "13%"}, "mean bond length": {"bar": "missed, with an error in a change of 2.7% among films, against a bar of 2% and 22% for predicting no change", "least_change_taken_as_resolved": "4%"}, "mean coordination number": {"bar": "missed, with an error in a change of 13% (15% among films), against a bar of 10% and 69% for predicting no change", "least_change_taken_as_resolved": "17%"}}, "failed": {"Tauc gap, between like materials": "an error in a change of 29%, against a bar of 9% and 24% for predicting no change"}}, "atoms_in_the_cell": {"Ge": 19, "Se": 81}, "density_g_per_cm3": 4.2, "youngs_modulus_gpa": 12.394, "mean_coordination": 2.38, "mean_bond_length_angstrom": 2.371, "formation_energy_ev_per_atom": -0.089, "static_dielectric_constant": 7.502, "refractive_index": 2.46, "tauc_gap_ev": 1.838, "bulk_modulus_gpa": 10.92, "shear_modulus_gpa": 4.728, "electronic_dielectric_constant": 6.017, "hse06_gap_between_levels_at_gamma_ev": 2.054, "failures": [], "structure_from_the_learned_potential": {"cubic_cell_side_angstrom": 14.506, "positions_angstrom": {"Ge": [[9.991, 10.228, 5.963], [7.339, 3.601, 9.463], [10.091, 3.48, 1.697], [12.723, 12.322, 0.84], [8.685, 8.99, 2.816], [0.984, 10.41, 2.266], [7.688, 6.519, 11.198], [1.863, 4.514, 1.042], [7.169, 1.445, 1.649], [6.363, 14.185, 13.852], [14.373, 6.503, 8.267], [14.451, 9.179, 10.241], [13.201, 11.214, 12.151], [12.943, 11.827, 4.462], [6.07, 9.629, 11.499], [8.087, 10.879, 8.902], [8.146, 8.357, 14.285], [3.954, 12.637, 12.002], [2.505, 0.49, 5.688]], "Se": [[1.178, 5.49, 3.093], [1.144, 2.239, 0.838], [0.82, 13.042, 9.841], [8.277, 6.938, 1.7], [6.51, 4.938, 12.56], [12.521, 4.753, 13.691], [0.341, 0.587, 8.782], [8.162, 2.02, 7.896], [4.258, 4.557, 1.221], [2.226, 3.844, 6.239], [3.218, 8.81, 4.419], [12.336, 10.259, 10.176], [8.782, 13.067, 8.291], [10.352, 13.205, 10.119], [5.748, 14.136, 11.565], [13.515, 7.369, 1.627], [2.469, 2.545, 11.88], [11.426, 1.912, 4.592], [0.529, 2.347, 13.077], [12.551, 0.97, 8.521], [14.187, 6.878, 10.601], [13.852, 4.24, 7.936], [4.435, 6.88, 1.393], [6.132, 7.849, 9.967], [8.719, 5.518, 9.323], [6.929, 9.827, 4.179], [12.89, 3.603, 3.896], [1.257, 5.701, 13.536], [5.356, 5.475, 7.114], [3.976, 0.836, 7.541], [8.252, 3.526, 6.08], [9.414, 7.64, 12.406], [9.517, 9.163, 8.045], [8.995, 10.32, 0.856], [11.359, 12.338, 2.773], [7.741, 3.703, 2.019], [11.264, 6.201, 6.532], [2.918, 4.966, 12.136], [12.1, 14.258, 14.144], [9.919, 0.718, 11.099], [14.283, 13.75, 4.623], [0.722, 2.087, 5.743], [7.979, 10.982, 11.287], [6.075, 12.0, 0.212], [11.218, 5.074, 3.098], [10.579, 8.678, 4.229], [8.542, 0.359, 0.007], [14.214, 9.865, 4.197], [3.383, 0.763, 3.495], [0.56, 12.46, 1.135], [4.006, 10.583, 10.83], [7.45, 2.929, 11.74], [0.896, 10.303, 12.086], [11.803, 11.667, 6.508], [11.775, 2.165, 10.353], [12.271, 7.06, 14.156], [6.016, 3.907, 5.494], [7.034, 0.425, 3.813], [8.337, 11.604, 4.936], [5.863, 8.588, 13.647], [12.819, 7.92, 7.097], [5.041, 4.175, 9.041], [10.357, 3.879, 13.87], [5.104, 1.342, 0.486], [5.69, 12.343, 6.731], [3.254, 10.679, 2.968], [6.068, 10.316, 7.766], [4.993, 7.527, 3.6], [2.02, 7.401, 7.748], [13.074, 13.611, 12.078], [1.555, 12.854, 5.98], [1.873, 13.763, 11.847], [3.027, 4.324, 4.117], [1.128, 9.541, 8.151], [3.918, 13.101, 8.176], [0.939, 8.504, 0.863], [12.015, 10.482, 14.039], [10.726, 1.267, 2.443], [11.566, 4.763, 8.353], [5.083, 13.674, 3.521], [3.766, 12.219, 14.34]]}}, "structure_relaxed_by_dft": {"cubic_cell_side_angstrom": 14.542, "positions_angstrom": {"Ge": [[9.882, 10.229, 5.841], [7.507, 3.503, 9.241], [10.124, 3.534, 1.807], [12.757, 12.478, 0.815], [8.721, 8.892, 2.751], [0.926, 10.497, 2.31], [7.546, 6.276, 11.19], [1.788, 4.569, 1.089], [7.223, 1.447, 1.779], [6.6, 14.124, 14.048], [14.445, 6.664, 8.335], [0.026, 9.488, 10.206], [13.376, 11.61, 12.108], [12.845, 11.922, 4.378], [6.095, 9.517, 11.528], [7.711, 10.768, 8.703], [8.167, 8.221, 14.291], [4.256, 12.594, 12.197], [2.345, 0.448, 5.753]], "Se": [[1.247, 5.562, 3.196], [0.959, 2.347, 0.797], [1.224, 13.55, 10.168], [8.188, 6.838, 1.705], [6.475, 4.448, 12.349], [12.587, 4.811, 13.76], [0.554, 1.21, 9.538], [8.341, 2.071, 7.538], [4.178, 4.428, 1.217], [2.276, 3.85, 6.33], [3.187, 8.76, 4.355], [12.56, 10.76, 10.044], [7.908, 13.06, 8.053], [10.04, 13.126, 9.126], [6.164, 13.931, 11.728], [13.55, 7.435, 1.636], [2.876, 2.801, 12.175], [11.522, 2.235, 4.825], [0.753, 2.513, 12.981], [12.882, 0.905, 8.815], [14.226, 7.212, 10.646], [13.988, 4.351, 8.194], [4.435, 6.758, 1.238], [5.805, 7.583, 10.196], [8.689, 5.569, 9.229], [6.894, 9.844, 3.936], [12.916, 3.884, 3.96], [1.244, 5.821, 13.613], [5.514, 5.524, 7.121], [3.974, 0.584, 7.502], [8.429, 3.704, 5.823], [9.312, 7.327, 12.418], [9.433, 9.306, 7.979], [9.267, 10.09, 0.767], [11.272, 12.348, 2.659], [7.738, 3.741, 1.968], [11.266, 6.087, 6.827], [3.071, 5.282, 12.329], [12.247, 14.498, 14.247], [10.033, 14.429, 11.065], [14.064, 13.901, 4.68], [0.686, 2.171, 5.845], [8.088, 10.669, 11.068], [6.317, 11.969, 0.441], [11.163, 5.253, 3.105], [10.511, 8.552, 4.276], [8.728, 0.341, 0.249], [14.124, 9.952, 4.184], [3.228, 0.589, 3.538], [0.556, 12.57, 1.207], [4.103, 10.625, 10.888], [7.794, 2.696, 11.479], [0.985, 10.577, 12.08], [11.684, 11.65, 6.411], [11.235, 1.778, 10.255], [12.31, 7.123, 14.185], [6.19, 4.202, 5.301], [6.94, 0.566, 3.998], [8.273, 11.594, 4.749], [5.9, 8.676, 13.747], [12.764, 7.917, 7.13], [5.174, 3.967, 8.848], [10.477, 3.809, 14.006], [5.217, 1.229, 0.515], [5.22, 11.865, 6.543], [3.171, 10.76, 3.122], [5.717, 9.905, 7.694], [4.948, 7.514, 3.399], [2.033, 7.571, 7.744], [13.533, 13.984, 12.328], [1.172, 12.981, 6.22], [2.292, 13.915, 12.261], [3.064, 4.328, 4.195], [1.123, 9.728, 8.063], [3.637, 12.892, 8.077], [0.961, 8.573, 0.92], [12.112, 10.734, 13.884], [10.778, 1.405, 2.736], [11.715, 4.868, 8.765], [5.089, 13.714, 3.649], [4.014, 12.09, 14.518]]}}, "run_times": ["melt and quench on a learned NEP in LAMMPS, and an anneal on PET-MAD-S 1.6, 6 runs (100 atoms): 662 to 1,177 s each on 4 vCPUs (AMD EPYC, Intel Xeon).", "r²SCAN+rVV10 relaxation in VASP, 6 runs (100 atoms): 343 to 1,573 s each on 16 vCPUs (AMD EPYC, Intel Xeon).", "r²SCAN response to a field in VASP, 4 runs (100 atoms): 1,077 to 2,618 s each on 16 vCPUs (AMD EPYC, Intel Xeon).", "r²SCAN+rVV10 force constants in VASP, 4 runs (100 atoms): 422 to 824 s each on 16 vCPUs (AMD EPYC, Intel Xeon).", "r²SCAN+rVV10 elastic constants in VASP, 6 runs (100 atoms): 700 to 1,347 s each on 16 vCPUs (AMD EPYC, Intel Xeon).", "HSE06 levels in VASP, 4 runs (100 atoms): 149 to 388 s each on 16 vCPUs (AMD EPYC, Intel Xeon).", "r²SCAN optical spectrum in VASP, 4 runs (100 atoms): 370 to 726 s each on 16 vCPUs (AMD EPYC, Intel Xeon)."]}